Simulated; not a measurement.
{"formula": "Fe3Ga", "space_group": "Fm-3m", "property": "relaxed structure and ground state", "method": {"name": "MS2", "program": "VASP 6.6.1", "in_general": "The crystal is relaxed with density functional theory in VASP, a plane-wave PAW code, using MS2, a meta-GGA functional, with spin. DFT starts from a learned potential's guess (PET-MAD or PET-OMat) where that lies near the starting structure, and from the starting structure too where the guess goes far. A few collinear magnetic orders are tried wherever a moment survives, and the relaxation keeps the starting symmetry unless such an order lowers it. All this is at 0 K, for perfectly ordered crystals, without zero-point energy, spin–orbit coupling, a Hubbard U or long-range dispersion forces. VASP gives the energies, forces and stresses, and our own optimiser moves the atoms and the cell, with the stress corrected for the finite cutoff. In our tests, runs on one structure settled in states up to 0.17 eV per atom apart, and volumes were up to 8% too small.", "caveats": ["In our tests on magnetic metals, MS2's runs in VASP on one structure settled in states up to 0.17 eV per atom apart.", "Fe–Ga crystals of this composition are usually body-centred cubic, and only partly ordered. This is their fully ordered form, in Fm-3m, with the same cubic axes."]}, "caution": "Some of these results are doubtful; see the notes after them.", "values": {"volume_Å3_per_atom": 11.59, "density_g_per_cm3": 8.49, "formation_energy_eV_per_atom": -0.082, "band_gap_eV": 0.0, "magnetic_order": "ferrimagnetic", "net_spin_moment_μB_per_formula_unit": 2.37, "largest_atomic_spin_moment_μB": 2.01}, "structure": {"cell": {"a": 5.703}, "sites": [["Fe", "4a", 0, 0, 0], ["Fe", "8c", 0.25, 0.25, 0.25], ["Ga", "4b", 0.5, 0.5, 0.5]], "relaxed_in": "MS2", "starting_structure": "a calculated one from the Materials Project", "before_relaxation": {"space_group": "Fm-3m", "cell": {"a": 5.783}, "sites": [["Fe", "4a", 0, 0, 0], ["Fe", "8c", 0.25, 0.25, 0.25], ["Ga", "4b", 0.5, 0.5, 0.5]]}}, "notes_on_the_results": {"notes": ["Relaxed Fe₃Ga: space group Fm-3m, 4 atoms in the primitive cell, 11.59 Å³ per atom, 8.49 g/cm³", "Neighbours: Fe1 has 8 Fe at 2.47 Å and 6 Ga at 2.85 Å. Fe2 has 4 Ga at 2.47 Å and 10 Fe (4 at 2.47 and 6 at 2.85 Å). Ga has 14 Fe (8 at 2.47 and 6 at 2.85 Å).", "Formation energy: −0.082 eV per atom, from ferromagnetic bcc Fe (space group Im-3m) and α-Ga (space group Cmce).", "Magnetism: undecided, since most of the net moment is that of Fe spins, alone or in chains or layers, on which the other spins' couplings largely cancel, and no order was obtained that differs only in that these alternate. The results here are for the one that ends lowest, which is ferrimagnetic, with a net moment of 2.37 μB per formula unit (μ₀M = 0.596 T). Spins are opposed in half of the Fe1–Fe2 pairs at 2.47 Å and in all of the Fe2–Fe2 pairs at 2.85 Å. The moments within atomic spheres, whose radii are about 0.4 of each atom's shortest bond and so grow with it, are Fe1 2.01; Fe2 1.96 and −1.59 μB.", "This is the lowest state found from 13 collinear starts. On the structure relaxed from parallel spins, rougher runs with fewer k-points give the states these energies in meV per Fe, by the share of pairs that are opposed: this order (half of Fe1–Fe2 at 2.47 Å and all of Fe2–Fe2 at 2.86 Å), −16.7; half of Fe1–Fe2 at 2.47 Å and 1/3 of Fe2–Fe2 at 2.86 Å, −9.7; parallel (2.3 μB on Fe), 0; all of Fe1–Fe2 at 2.47 Å and none of Fe2–Fe2 at 2.86 Å, +246. With each relaxed and with the full k-points, this state lies 10.4 meV per Fe below parallel spins. The list leaves out further states, from +11.1 up.", "By our own fit to the orders' energies, the couplings compete. So a non-collinear order, which this search leaves out, is likely to be lower.", "Band gap (MS2): none, so it is a metal. The density of states at the Fermi level, averaged over about 0.1 eV, is 0.64 per eV per atom. Its spin polarisation is 38%, in favour of the majority spin."]}, "run_times": {"this_calculation": ["VASP, MS2 single point, 15 runs (light settings): from 99 s (4 atoms, 8×8×8 k-mesh) to 77 min (8 atoms, 256 k-points, spin-polarised) on 4 vCPUs, summing to 3.6 h.", "VASP, MS2 single point, 2 runs (8 atoms, spin-polarised): 14 min (490 k-points) and 23 min (1,372 k-points) on 16 vCPUs.", "The learned potential PET-OMat, finite-difference Hessian to precondition DFT's relaxation, 6 runs: from 8 s to 11 s (both of those: 4 atoms) on 4 vCPUs (AMD EPYC), summing to 59 s.", "VASP, MS2 relaxation, 7 runs (spin-polarised): from 4.5 min (4 atoms, 432 k-points, 3 steps) to 49 min (8 atoms, 490 k-points, 3 steps) on 16 vCPUs, summing to 2.7 h.", "VASP, MS2 single point with band energies (4 atoms, 14×14×14 k-mesh, bands at 96 k-points, spin-polarised): 11 min on 16 vCPUs (AMD EPYC).", "Together these used 70 vCPU-hours."]}}